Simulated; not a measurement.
{"formula": "Cu2Pd3Se4", "space_group": "P2_1/c", "property": "band gap", "method": {"name": "HSE06, without phonons or spin–orbit coupling", "program": "dft", "known_error": "In our tests HSE06 closed several narrow gaps, of up to 0.3 eV, and an optical one of 0.75 eV. A zero can also be false where the real crystal has a lower symmetry."}, "notes": ["The calculation keeps the crystal's symmetry, so it could miss a gap that needs orbitals or charges to order, or atoms to pair.", "The remaining notes are on the crystal's structure and ground state.", "r²SCAN puts Cu's and Ag's filled d levels too high, so such a compound's gap is typically 0.6 to 1.1 eV too narrow, and can close."], "values": {"band_gap_eV": 0.0}, "structure": {"cell": {"a": 5.698, "b": 9.889, "c": 6.27, "beta": 115}, "sites": [["Cu", "4e", 0.3687, 0.1852, -0.0081], ["Pd", "2a", 0, 0, 0], ["Pd", "4e", 0.2671, 0.6324, 0.0019], ["Se", "4e", 0.0145, 0.6871, 0.2324], ["Se", "4e", 0.4665, 0.55, 0.7387]], "relaxed_in": "r²SCAN", "starting_structure": "a calculated one from the Materials Project"}, "ground_state": {"method": "r²SCAN", "program": "dft", "energy_above_hull_meV_per_atom": 26, "band_gap_eV": 0.0, "magnetic_order": "none"}, "notes_on_the_results": {"notes": ["The valence and conduction bands overlap, by at least 0.06 eV."]}, "run_times": {"this_property": ["HSE06 single point with band energies (18 atoms, 48 k-points, bands at 8 k-points): 7.0 min on 16 vCPUs (Intel Xeon).", "HSE06 single point (18 atoms, 48 k-points): 4.0 min on 16 vCPUs (AMD EPYC).", "Together these used 2.9 vCPU-hours."]}}